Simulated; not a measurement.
{"step": "MoO(NH)(OH)Cl2* → MoO(OH)Cl2* + NH*", "face": "β-Mo₂N(001)", "about": "Part of a network of reactions for the thermal atomic layer deposition of Mo2N on itself. The slab was cut from the crystal at rev-vdW-DF2's lattice (a = 4.244, c = 7.987 Å), and is 10.3 Å thick, with its lowest 67% of atoms held and Mo and N outermost. In rev-vdW-DF2 it had the lowest surface energy of 12 endings with the film's own formula, of 8 low-index faces that aren't polar, each in its smallest cell. In rev-vdW-DF2's tests of this slab with Cl, CO and an adatom, a finer k-mesh than the energies' moved an energy of adsorption by up to 0.03 eV (1.3%), a wider cell (where the site was the same) by 0.01 eV (0.4%), and more held layers by 0.01 eV (0.6%), where the percentages are of those energies' mean size. In rev-vdW-DF2 3.5% of the bulk crystal's phonon modes are imaginary, down to 125i cm⁻¹, so it may distort, though this slab didn't. By that functional's static energies this ending would take up more N wherever the film is stable, so a lone fragment here binds to a face that would probably be partly covered. Vibrations are taken on a rigid slab, so by the reduced mass the stretch of a bond to one of its N, other than H's, can be a quarter or more too low. The film is taken to be this form of the crystal, though it may grow in another, or be amorphous.", "method": "Plane-wave PAW DFT in our DFT code. rev-vdW-DF2 made the structures and vibrations, from starts that learned potentials proposed, and r²SCAN+rVV10, optB88-vdW and RPBE are single points on those structures. optB88-vdW is close kin to rev-vdW-DF2, so their agreement shows little, and RPBE has no dispersion, so it binds large fragments too weakly. A star marks what is adsorbed. Each fragment is alone in its cell on a clean face, where a film that grows is crowded and rough. Energies are electronic, with no zero-point energy unless they say so. The slab is Mo72N36, with its lowest 72 atoms held, in a cell of 1.08 nm² by 27.5 Å, with a dipole correction. Its k-mesh is 2×2 shifted for structures and 3×3 shifted for energies, which are extrapolated from a Gaussian smearing of 0.2 eV. Each energy had a search for lower electronic states. rev-vdW-DF2's also tested for a magnet, and the other methods have spin only where it found one. Wavenumbers are with the slab held still, so by the reduced mass the stretch of a bond to one of its atoms is too low, by up to about half where that atom is much the lighter. Reactants and products are each at their lowest found, and apart, from runs that aren't among those timed here. Atoms count as bonded within 1.22 times the sum of their covalent radii plus 0.1 Å, and hollows of different stacking aren't told apart.", "search": "The learned potential PET-MAD began 18 scans and 40 guesses with the bonds half made, and refined the lowest, which it also tried at 24 other places. Another learned potential climbed from 32 copies of the lowest tops. DFT tried 3 of the lowest paths, and a lower one may exist. Moves between sites and conformers are taken to be faster than the step. One calculator jumped between all these structures, which is the likely cause of any warning on its trajectory's energy.", "known_errors": ["Against 15 barriers of small molecules on Ru, Rh, Ir and NiAl, derived from measurements (three are those of functionals that match molecular beams, one of them RPBE), the mean absolute error was 0.41 eV (46% of the mean size) in rev-vdW-DF2, 0.50 (55%) in r²SCAN+rVV10, 0.35 (39%) in optB88-vdW and 0.16 (18%) in RPBE. On average rev-vdW-DF2 put the 7 from the gas 0.56 eV (77%) too low, the 5 splittings on the surface 0.29 eV (31%) too low and the 3 recombinations 0.28 eV (22%) too high. In rev-vdW-DF2, 29 differences between them of over 0.2 eV (0.87 on average) were 58% off, and 86% had the right sign. So rev-vdW-DF2 missed our pass mark (0.2 eV and 25%, with differences under 50% off and 85% right in sign). RPBE met it. Trends between faces are barely tested. No measured case had a halogen, a precursor or a large ligand, or was on Mo or a silicide.", "In all 26 whole reactions that were checked against tabulated enthalpies (of metal halides, carbonyls and RuO₄), all four methods put the way from the gaseous precursor to the film too far uphill, by a mean 1.6 to 1.9 eV a molecule (47% to 57% of the mean size). Their spread doesn't show this error, and how it's shared among the steps is unknown.", "A random 162 steps were searched again on PET-MAD alone, about three times as hard and from another seed. In rev-vdW-DF2 its top was over 0.1 eV lower (about 14% of a typical barrier) in 24, and that much higher in 11. Only 10 of the lower ones were converged saddles that lead to the products, and those were at most 0.5 eV lower.", "As a test of the program alone, VASP made r²SCAN+rVV10 single points on the same structures for 1099 steps of smaller fragments without spin. Its barriers differed from our DFT code's by a mean 0.004 eV (0.6% of their mean size), and by at most 0.03."], "outcome": "The top is a saddle that was converged on DFT's forces, with a negative curvature along its mode. DFT relaxations from its two sides gave the structures before and after it. Those could stop at 0.05 eV/Å, so either may be a shelf and no true minimum.", "reaction_energy_eV": {"rev-vdW-DF2": -0.82, "r²SCAN+rVV10": -0.67, "optB88-vdW": -0.77, "RPBE": -0.48, "range": "0.34 eV, 50% of their mean size (0.15 eV without RPBE)", "signs": "agree"}, "in_rev-vdW-DF2": {"apart": {"MoO(NH)(OH)Cl2*": "Mo to 4 Mo; Cl to 1 Mo; N to 1 Mo; O to 1 Mo (×2)", "MoO(OH)Cl2*": "Mo to 4 Mo; Cl to 1 Mo (×2); O to 1 Mo (×2)", "NH*": "N to 4 Mo"}, "along_the_path": {"before": {"eV_against_the_top_on_the_structures_mesh": -0.38, "parting_Mo1–N4_Å": 2.05, "bonded": "Mo to 2 Mo and 1 N; Cl to 1 Mo (×2); N to 2 Mo; O to 1 Mo"}, "top": {"eV_against_the_top_on_the_structures_mesh": 0.0, "parting_Mo1–N4_Å": 2.42, "bonded": "Mo to 3 Mo and 1 N; Cl to 1 Mo (×2); N to 2 Mo; O to 1 Mo"}, "after": {"eV_against_the_top_on_the_structures_mesh": -0.5, "parting_Mo1–N4_Å": 3.19, "bonded": "Mo to 2 Mo and 1 N; Cl to 2 Mo; Cl to 1 Mo; N to 4 Mo; O to 1 Mo"}}, "at_the_top": {"bonds_to_the_slab_Å": {"Mo1–N(s)": [2.13], "Mo1–Mo(s)": [2.63, 2.91, 3.34], "Cl2–Mo(s)": [2.56], "Cl3–Mo(s)": [2.55], "N4–Mo(s)": [2.11, 2.13], "O8–Mo(s)": [2.0]}, "own_bonds_Å": {"Mo1–Cl2": 2.65, "Mo1–Cl3": 2.54, "Mo1–N4": 2.42, "N4–H5": 1.03, "Mo1–O6": 1.92, "O6–H7": 0.98, "Mo1–O8": 1.83}, "bader_charge_e": -1.67, "bader_charges_e": {"Mo1": 1.84, "Cl2": -0.57, "Cl3": -0.57, "N4": -1.31, "H5": 0.38, "O6": -1.06, "H7": 0.55, "O8": -0.94}, "work_function_eV": {"clean": 4.15, "with_it": 4.5}, "d_band_centre_of_the_bonded_atoms_when_clean_eV": -0.31, "largest_move_of_a_slab_atom_Å": 0.25, "wavenumbers_cm-1": "275i 55 77 92 116 149 161 167 181 189 216 241 261 331 375 413 477 545 620 658 715 754 3349 3630"}}, "run_times": ["a search for a fragment's poses with the learned potential PET-MAD (116 atoms): 1,591 s on 16 vCPUs (AMD EPYC).", "a search for a step's saddles with the learned potential PET-MAD (116 atoms): 2,212 s on 16 vCPUs (AMD EPYC).", "rev-vdW-DF2 search for a saddle and its ends in our DFT code, with the learned potential PET-MAD choosing the steps, 2 runs (116 atoms): 1,148 to 2,315 s each on 16 vCPUs (AMD EPYC).", "rev-vdW-DF2 relaxation of a slab in our DFT code (108 atoms): 56 s on 16 vCPUs (AMD EPYC).", "rev-vdW-DF2 single point on a slab in our DFT code, with a search for lower electronic states, 3 runs (108 to 116 atoms): 31 to 1,487 s each on 16 vCPUs (AMD EPYC, Intel Xeon).", "r²SCAN+rVV10 single point on a slab in our DFT code, with a search for lower electronic states, 2 runs (108 to 116 atoms): 227 to 295 s each on 16 vCPUs (AMD EPYC).", "optB88-vdW single point on a slab in our DFT code, with a search for lower electronic states, 2 runs (108 to 116 atoms): 95 to 105 s each on 16 vCPUs (AMD EPYC, Intel Xeon).", "RPBE single point on a slab in our DFT code, with a search for lower electronic states, 2 runs (108 to 116 atoms): 86 to 122 s each on 16 vCPUs (AMD EPYC, Intel Xeon).", "searches for saddles and their ends with a learned potential, and not DFT (116 atoms): 27 s on one shared H100.", "rev-vdW-DF2 force constants of an adsorbate by finite differences in our DFT code, 2 runs (116 atoms): 507 to 657 s each on 16 vCPUs (AMD EPYC)."]}